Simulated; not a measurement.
{"formula": "NdZnAsO", "space_group": "P4/nmm", "property": "surface energy and band edges", "of": {"face": "(1 0 2)", "termination": "ZnO, with As at 0.47 Å beneath it as cut"}, "method": {"name": "r²SCAN on a slab, with HSE06 for the band edges that are marked so", "program": "our DFT code", "known_error": "In our tests on ten faces, ionisation energies were on average 0.4 eV off in HSE06 and 0.8 in r²SCAN, and up to 1.1 and 1.7 too low (MgO), and seven faces' affinities 0.3 and 0.4 eV off on average, and up to 0.9 and 1.2; the surface energy is untested."}, "notes": ["The band edges are the crystal's own, and leave out the face's states in the gap.", "The cut breaks 8.2 Nd–As (3.36 Å), 4.1 Nd–O (2.34 Å) and 4.1 Zn–As (2.55 Å) bonds per nm², besides 4.1 Zn–Zn (2.86 Å) contacts, for the two new faces together.", "The band edges leave out the 4f levels of Nd, which may really lie in the gap and set the ionisation energy or the affinity.", "The slab is bare and stoichiometric. A learned potential (PET-OMat) chose its cut and starting positions, from which r²SCAN relaxed it, with its middle held. A reconstruction may have been missed.", "The remaining notes are on the crystal's structure and ground state.", "Nd is calculated as trivalent, with its 4f electrons held in the core, so their moment and levels are left out. Its PAW file is pslibrary's, regenerated with an added f projector that was set by agreement with VASP.", "The gap in r²SCAN is typically 20 to 30% too narrow, by our tests."], "values": {"surface_energy_J_per_m2": 0.73, "ionisation_energy_eV": 4.07, "electron_affinity_eV": 2.88, "ionisation_energy_hse06_eV": 4.25, "electron_affinity_hse06_eV": 2.64, "gap_at_face_eV": 0.96, "filled_surface_states_above_valence_top_eV": 0.24, "tensile_surface_stress_averaged_over_directions_N_per_m": 1.4, "outer_atoms_move_out_from_slab_middle_A": {"Zn": -0.3, "O": -0.07}}, "structure": {"origin_choice": 2, "cell": {"a": 4.038, "c": 9.046}, "sites": [["Nd", "2c", 0.25, 0.25, 0.3693], ["Zn", "2a", 0.75, 0.25, 0], ["As", "2c", 0.25, 0.25, 0.8274], ["O", "2b", 0.75, 0.25, 0.5]], "relaxed_in": "r²SCAN", "starting_structure": "a calculated one from the Materials Project", "slab": {"atoms": 48, "thickness_A": 18.1, "surface_cell": {"a": 4.04, "b": 12.13, "gamma": 90.0}}}, "ground_state": {"method": "r²SCAN", "program": "our DFT code", "energy_above_hull_meV_per_atom": 0, "magnetic_order_without_4f_moments": "none"}, "run_times": {"this_property": ["The learned potential PET-OMat, first guess at the structure, which DFT may not use (8 atoms): 11 s on 4 vCPUs (AMD EPYC).", "The learned potential PET-OMat, screening and relaxations of candidate slabs, 3 runs (at most 128 atoms): from 29 s (1 face) to 2.2 min (12 faces) on 16 vCPUs, summing to 3.5 min.", "Our DFT code, r²SCAN relaxation in a fixed cell, 8 runs (8 k-points, cell with vacuum): from 15 s (24 atoms, 6 steps) to 41 s (48 atoms, 5 steps) on 16 vCPUs (AMD EPYC), summing to 3.4 min.", "Our DFT code, r²SCAN single point, 11 runs: from 8 s (8 atoms, 80 k-points) to 50 s (32 atoms, 10 k-points, cell with vacuum) on 4 vCPUs (AMD EPYC), summing to 4.3 min.", "Our DFT code, r²SCAN single point, 4 runs (cell with vacuum): from 18 s (40 atoms, 15 k-points) to 25 s (48 atoms, 10 k-points) on 16 vCPUs (AMD EPYC), summing to 80 s.", "Our DFT code, r²SCAN single point with band energies, 4 runs (bands at 21 k-points, cell with vacuum): from 32 s (40 atoms, 15 k-points) to 66 s (48 atoms, 10 k-points) on 16 vCPUs (AMD EPYC), summing to 2.9 min.", "Our DFT code, r²SCAN single point with band energies, 2 runs (8 atoms, bands at 1 k-point): 6 s (75 k-points) and 7 s (147 k-points) on 4 vCPUs (AMD EPYC).", "Our DFT code, HSE06 single point with band energies (8 atoms, 147 k-points, bands at 1 k-point): 63 s on 16 vCPUs (AMD EPYC).", "Our DFT code, HSE06 single point, 4 runs (cell with vacuum): from 4.3 min to 5.3 min (both of those: 24 atoms, 6 k-points) on 16 vCPUs, summing to 20 min.", "Together these used 8.8 vCPU-hours.", "These runs were for 4 cuts of its faces together."]}}